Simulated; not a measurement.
{"formula": "Ag7S5", "space_group": "C2/m", "property": "electric field gradients and quadrupole couplings", "method": {"name": "r²SCAN", "program": "dft", "known_error": "In our tests on 74 crystals, 83 quadrupole couplings of various elements lay typically 10% from the measured ones, and within 25% four times in five, though small ones can be far off."}, "notes": ["The gradients are for atoms at rest. Vzz is the tensor's principal value of largest size. A coupling is the size of eQVzz/h, for the isotope's tabulated quadrupole moment Q (Stone, IAEA, INDC(NDS)-0833, 2021). A site's number counts its element's sites in the structure's order."], "caution": "Some of these results are doubtful; see the notes after them.", "values": {"sites": {"Ag1": {"Vzz_1e21_V_per_m2": 8.31, "asymmetry": 0.08}, "Ag2": {"Vzz_1e21_V_per_m2": 5.96, "asymmetry": 0.16}, "Ag3": {"Vzz_1e21_V_per_m2": 3.93, "asymmetry": 0.61}, "Ag4": {"Vzz_1e21_V_per_m2": -8.26, "asymmetry": 0.77}, "S1": {"Vzz_1e21_V_per_m2": -5.11, "asymmetry": 0.87, "Vzz_axis": "towards a neighbouring Ag", "isotope": "33S", "quadrupole_coupling_size_MHz": 8.57, "highest_NQR_line_MHz": 4.79}, "S2": {"Vzz_1e21_V_per_m2": -4.97, "asymmetry": 0.88, "Vzz_axis": "at 84° to its shortest bond (to Ag)", "isotope": "33S", "quadrupole_coupling_size_MHz": 8.34, "highest_NQR_line_MHz": 4.67}, "S3": {"Vzz_1e21_V_per_m2": -5.0, "asymmetry": 0.39, "Vzz_axis": "towards a neighbouring Ag", "isotope": "33S", "quadrupole_coupling_size_MHz": 8.4, "highest_NQR_line_MHz": 4.3}}}, "structure": {"cell": {"a": 12.2, "b": 3.548, "c": 11.087, "beta": 104.07}, "sites": [["Ag", "2a", 0, 0, 0], ["Ag", "4i", 0.1538, 0, 0.5745], ["Ag", "4i", 0.2392, 0, 0.8422], ["Ag", "4i", 0.4666, 0, 0.7221], ["S", "2d", 0, 0.5, 0.5], ["S", "4i", 0.2069, 0, 0.3108], ["S", "4i", 0.3885, 0, 0.0744]], "relaxed_in": "r²SCAN", "starting_structure": "a calculated one from the Alexandria database"}, "ground_state": {"method": "r²SCAN", "program": "dft", "energy_above_hull_meV_per_atom": 65, "magnetic_order": "none"}, "notes_on_the_results": {"notes": ["By Löwdin's projections, S1's p orbital along the axis of Vzz holds 1.72 electrons, and the two across it 1.57 each on average; S2's p orbital along the axis of Vzz holds 1.71 electrons, and the two across it 1.59 each on average; S3's p orbital along the axis of Vzz holds 1.71 electrons, and the two across it 1.57 each on average. These counts move charge from anions to cations, so they compare only between sites with like neighbours, and to about 0.03 electron. In our tests an imbalance of under 0.2 electron followed the gradient poorly.", "At Ag1, Ag2, Ag3 and Ag4, a coarser mesh of k-points may change the gradient by up to a quarter, or by 0.04 × 10²¹ V/m² where it is small.", "Where the asymmetry is near 1, Vzz's sign and axis say little."]}, "run_times": {"this_property": ["r²SCAN single point with electric field gradients, 2 runs (12 atoms): 14 s (900 k-points) and 14 s (432 k-points) on 16 vCPUs (AMD EPYC).", "r²SCAN single point (12 atoms, 432 k-points): 28 s on 16 vCPUs (Intel Xeon).", "Together these used 15 vCPU-minutes."]}}